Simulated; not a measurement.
{"material": "A free film of polar orthorhombic (Pca2₁) Hf0.5Zr0.5O2 with (011) faces, 8 layers of cations thick, at its crystal's own lattice, with 2 × (H2O taken up) on each face of the cell", "series": ["A free film of polar orthorhombic (Pca2₁) Hf0.5Zr0.5O2 with (011) faces, 8 layers of cations thick, at its crystal's own lattice, with both faces ended alike. What changes is the ending.", "A free film of a compound in the phase polar orthorhombic (Pca2₁) with (011) faces, 8 layers of cations thick, at its crystal's own lattice, with 2 × (H2O taken up) on each face of the cell. What changes is the compound.", "A free film of Hf0.5Zr0.5O2 with faces that come from the fluorite cube's {110}, 8 layers of cations thick, at its crystal's own lattice, with 2 × (H2O taken up) on each face of the cell. What changes is the phase and its face.", "A free film of polar orthorhombic (Pca2₁) Hf0.5Zr0.5O2 with (011) faces, 8 layers of cations thick, at its crystal's own lattice, with n × (H2O taken up) on each face of the cell. What changes is the number n.", "A free film of polar orthorhombic (Pca2₁) Hf0.5Zr0.5O2 with (011) faces, 8 layers of cations thick, at its crystal's own lattice, with 2 × (H2O taken up) on each face of the cell. What changes is what cancels the polarisation's bound charge."], "method": "Plane-wave PAW DFT in VASP 6.6.1, with static nuclei and a 600 eV cutoff, on a neutral periodic film of Zr8Hf8O36H8 with 14 Å of vacuum and a dipole correction. It was cut from the crystal's r²SCAN+rVV10 structure (indexed on a cell of 5.248, 5.039 and 5.061 Å at 90.0°, 90.2° and 90.0°), with a face of 5.248 × 7.142 Å at 89.9°. Hf and Zr fill alternate planes, which cross the film. Energies are on a 2×1 k-mesh that is shifted off Γ. Levels are on a 2×2 one with Γ, which can miss a band's edge, and so are HSE06's energies, as differences from r²SCAN+rVV10's. One-shot HSE06 is HSE06's energy and levels on r²SCAN+rVV10's orbitals, without self-consistency. There is no vibrational energy, substrate or electrode. The learned potential PET-MAD, with an electrostatic term of ours, relaxed 1539 arrangements of a face on 2 cuts of the crystal, with the inside held, and then 64 whole films. It also relaxed 2 starts made from the forms that like films take at another thickness or strain, in a smaller cell or in a like compound, or from its own with Hf and Zr exchanged. With steps from PET-MAD, r²SCAN+rVV10 relaxed 5 structures, and this is the lowest that keeps the phase. The others ended +0.00, +0.16, +0.18 and -0.19 eV from it. No larger cell was searched, and no other phase unless this film or a like one fell into it. Every atom was free, with no symmetry. The other functionals' values are single points on that structure and on its crystal's. By our own marks, a film keeps its phase if at most a twentieth of its middle layers' bonds break, as few are new, and as vectors they lie within 0.35 Å of the crystal's on average. A bond that moves by over 1.2 Å counts as broken.", "known_errors": ["r²SCAN+rVV10's adsorption energies of water, with no vibrations, against 10 heats measured on oxides' powders: 39% off on average (our mark is 25%), and 10 are too large in size; the changes between them are 59% off (mark 50%), and 26 of 33 go the right way. This missed our marks.", "r²SCAN+rVV10's adsorption energies of water and ammonia, with no vibrations, against 6 from thermal desorption off single faces of TiO2 and MgO: 24% off on average (our mark is 25%), and 5 are too large in size; the changes between them are 40% off (mark 50%), and 6 of 6 go the right way. This met our marks.", "r²SCAN+rVV10's surface energies with water, against 7 measured on powders: 62% off on average (our mark is 25%), and 0 are too large in size; the changes between them are 92% off (mark 50%), and 13 of 17 go the right way. This missed our marks.", "The crystals' ionisation energies in HSE06, one-shot or self-consistent, against 9 from photoemission on oxides and GaN: 7% off on average (our mark is 10%), and 3 are too large in size; the changes between them are 71% off (mark 50%), and 24 of 27 go the right way. This missed our marks.", "A search with twice the effort, from another seed, found a lower form, by over 0.02 J/m², in 3 of 34 films with an ending or moved ions that keep their phase. The largest gain was 0.09 J/m², or 8% of their mean surface energy.", "The records give the forms so found, but a film with no such start may have missed as much.", "With hydrogen on the faces, the levels depend on which of several nearly tied arrangements is lowest. In 33 of our first 94 watered films with several forms, those within 0.1 eV of each other differed by over 0.5 eV in the vacuum's step, and by up to 1.9 eV, or 30% of an ionisation energy.", "In PBEsol, Quantum ESPRESSO's energies for each area differ from VASP's by 1.1% on average, in 82 of our bare films.", "On average over the 306 of our bare Hf0.5Zr0.5O2 films that had both, one-shot HSE06 differs from self-consistent HSE06 by 0.2% in the energy for each area, +0.05 eV (+0.6%) in the ionisation energy and +0.13 eV (+2.4%) in the gap."], "doubts": ["Some of these results are doubtful; see the notes after them."], "thickness_at_the_crystal's_density_nm": 1.43, "r²SCAN+rVV10_phase": "Of the 81 bonds that its middle has as cut, it has broken 0, and it has made 1 new. As vectors they lie 0.18 Å from the crystal's. The coordination there is 6.4. So it keeps its phase. It is only metastable, as another film that was found lies 0.19 eV a cell (12 meV per cation) lower in r²SCAN+rVV10, at the same lattice. Of the 81 bonds that that one's middle has as cut, it has broken 0, and it has made 5 new. As vectors they lie 0.45 Å from the crystal's. The coordination there is 6.4. So it has left its phase, as it was cut. Of the compound's crystals that we calculated, each turned and strained to fit, the nearest to its middle is tetragonal (P4₂/nmc), with the atoms a root-mean-square 0.13 Å off, and the next is polar orthorhombic (Pca2₁), at 0.39 Å.", "energies": {"about": "The film's energy over that of its crystal and the gases, for the area of its two faces, so it's their mean. The cell takes up 4 H2O, as free molecules at 0 K.", "excess_energy_J_per_m2": {"r²SCAN+rVV10": 0.517, "r²SCAN": 0.372, "PBEsol": 0.301, "LDA": 0.233, "one-shot HSE06": 0.351, "spread_as_percent_of_the_main_value": 55}, "the_compound's_usual_phase": "monoclinic (P2₁/c)", "the_film's_energy_over_that_phase's_crystal_and_the_gases_meV_per_cation": {"r²SCAN+rVV10": 190.0, "r²SCAN": 163.5, "PBEsol": 143.3, "LDA": 111.5, "one-shot HSE06": 168.9}, "its_own_crystal's_part_of_that_meV_per_cation": {"r²SCAN+rVV10": 38.7, "r²SCAN": 54.6, "PBEsol": 55.2, "LDA": 43.3, "one-shot HSE06": 66.1}, "coverage": "5.34 × (H2O taken up) per nm²", "energy_of_the_change_from_the_bare_film_eV": {"for": "each (H2O taken up)", "r²SCAN+rVV10": -1.775, "r²SCAN": -1.644, "PBEsol": -1.58, "LDA": -1.924, "one-shot HSE06": -1.502, "methods_agree_on_the_sign": "yes"}}, "r²SCAN+rVV10_stress": {"about": "The film's stress beyond its crystal's, as the mean of its two faces. It's positive where a face would shrink, and x is along the cell's first axis.", "excess_stress_N_per_m": {"xx": -1.2, "yy": 0.37, "xy": -0.12}}, "r²SCAN+rVV10_polarisation": {"the_crystal's_bound_charge_by_formal_charges": "0.91 e on each face of the cell (39 μC/cm²), positive on the bottom", "cations'_mean_shift_against_the_anions_along_x_y_and_the_normal_A": {"in_the_crystal": [0.016, 0.204, -0.203], "in_the_film's_middle": [0.014, 0.191, -0.061]}, "about_that_shift": "The film's is the crystal's, plus the mean change in each middle cation's offset from the centre of the 8 anions that are its nearest in the unstrained crystal.", "that_shift_in_the_middle_along_the_crystal's_as_percent_of_it": 62}, "levels_eV": {"the_top's_vacuum_over_the_bottom's": {"r²SCAN+rVV10": 2.14, "r²SCAN": 2.14, "PBEsol": 1.96, "LDA": 1.98}, "about_the_edges": "Against the vacuum beside each face. The film's own edges are its last filled and first empty levels, wherever in the film they lie. The crystal's edges are those of the bulk, placed by the mean potential at the middle layers' cations, so they leave out surface states and confinement.", "the_film's_own_edges": {"r²SCAN+rVV10": {"top": {"ionisation_energy": 6.3, "electron_affinity": 3.06}, "bottom": {"ionisation_energy": 4.16, "electron_affinity": 0.92}, "gap": 3.24}, "one-shot HSE06": {"top": {"ionisation_energy": 7.07, "electron_affinity": 2.82}, "bottom": {"ionisation_energy": 4.92, "electron_affinity": 0.68}, "gap": 4.24}}, "the_crystal's_edges": {"r²SCAN+rVV10": {"top": {"ionisation_energy": 6.94, "electron_affinity": 2.37}, "bottom": {"ionisation_energy": 4.8, "electron_affinity": 0.23}, "gap": 4.58}, "one-shot HSE06": {"top": {"ionisation_energy": 7.7, "electron_affinity": 1.9}, "bottom": {"ionisation_energy": 5.55, "electron_affinity": -0.24}, "gap": 5.79}}, "change_in_the_crystal's_ionisation_energy_from_the_bare_film_as_the_faces'_mean": {"r²SCAN+rVV10": -0.38, "one-shot HSE06": -0.37, "methods_agree_on_the_sign": "yes"}}, "r²SCAN+rVV10_structure": {"about": "Coordinations are Hoppe's effective ones, with their weighted bond lengths. An anion's charge is Bader's, with its hydrogens'. A face's anions are those down to 1.2 Å under its outer layer of cations.", "space_group_within_0.05_A": "P1", "its_cut_leaves_two_like_faces": false, "the_crystal": {"coordination": 6.8, "bond_A": 2.139, "bader_charge_e": 2.67, "anions": ["4 O on 3 cations at 2.11 Å, -1.33 e", "4 O on 4 cations at 2.18 Å, -1.34 e"]}, "layers_of_cations_from_the_top": {"coordination": [6.3, 6.5, 6.7, 6.3, 6.5, 6.3, 6.9, 6.3], "bond_A": [2.125, 2.127, 2.131, 2.119, 2.126, 2.118, 2.145, 2.113], "bader_charge_e": [2.68, 2.66, 2.67, 2.67, 2.67, 2.66, 2.68, 2.64]}, "spacings_between_them_A": [1.628, 1.895, 1.705, 1.873, 1.731, 1.958, 1.495], "their_changes_from_the_crystal's_percent": [-8.4, 5.6, -4.0, 4.4, -2.6, 9.1, -15.9], "each_face's_anions_and_any_foreign_ones_inside": {"top": ["1 O on 2 cations at 2.04 Å, -1.29 e", "3 O on 3 cations at 2.09 Å, -1.30 e", "1 OH on 1 cation at 2.06 Å, -0.68 e", "1 OH on 2 cations at 2.19 Å, -0.71 e", "1 OH2 on 1 cation at 2.24 Å, +0.03 e"], "bottom": ["3 O on 3 cations at 2.11 Å, -1.31 e", "1 OH on 1 cation at 2.07 Å, -0.70 e", "1 OH on 2 cations at 2.21 Å, -0.72 e", "1 OH2 on 1 cation at 2.31 Å, +0.01 e"]}, "cell_A": [[5.248, 0.0, 0.0], [0.018, 7.142, 0.0], [0.0, 0.0, 31.7]], "fractional_positions": {"H": "0.4929 0.2026 0.7790; 0.7591 0.6828 0.7651; 0.5785 0.5045 0.7612; 0.1464 0.9432 0.7148; 0.6034 0.6619 0.2764; 0.9992 0.6858 0.2352; 0.8708 0.9791 0.2210; 0.8978 0.4833 0.2210", "O": "0.5896 0.6459 0.7569; 0.5485 0.2843 0.7569; 0.3319 0.9620 0.7121; 0.2604 0.4998 0.6958; 0.8299 0.8991 0.6955; 0.7336 0.4568 0.6853; 0.1267 0.2172 0.6539; 0.2263 0.7533 0.6402; 0.6146 0.1464 0.6388; 0.7219 0.7101 0.6301; 0.3316 0.4680 0.5939; 0.8451 0.3982 0.5852; 0.2581 0.0042 0.5814; 0.7602 0.9658 0.5749; 0.1323 0.7237 0.5379; 0.6301 0.6549 0.5268; 0.2209 0.2507 0.5244; 0.7170 0.2153 0.5196; 0.3458 0.9665 0.4817; 0.8512 0.9118 0.4698; 0.2831 0.5026 0.4674; 0.7789 0.4687 0.4643; 0.1328 0.2230 0.4269; 0.6281 0.1557 0.4107; 0.2215 0.7506 0.4104; 0.7183 0.7162 0.4067; 0.8420 0.4115 0.3619; 0.3207 0.4674 0.3606; 0.2677 0.0133 0.3562; 0.7674 0.9641 0.3465; 0.1865 0.7371 0.3070; 0.6758 0.6284 0.3032; 0.2739 0.2384 0.2951; 0.7866 0.2334 0.2933; 0.9663 0.9051 0.2407; 0.0269 0.5448 0.2374", "Zr": "0.4539 0.2494 0.6943; 0.9466 0.9769 0.6375; 0.4560 0.7464 0.5822; 0.9665 0.4771 0.5270; 0.4720 0.2399 0.4682; 0.9633 0.9853 0.4100; 0.4664 0.7523 0.3563; 0.0380 0.4661 0.3079", "Hf": "0.5276 0.7165 0.6889; 0.0181 0.4934 0.6430; 0.5169 0.2279 0.5788; 0.0193 0.9986 0.5263; 0.5296 0.7287 0.4670; 0.0239 0.4981 0.4160; 0.5448 0.2304 0.3462; 0.0363 0.0112 0.3002"}}, "notes_on_the_results": {"doubts": ["By formal charges, the crystal's polarisation and any moved ions leave over 11 μC/cm² on each face. So its energy and stress include those of the field and the changed polarisation throughout it, and aren't its faces' own.", "The bare film that its change counts from is only metastable, 0.35 J/m² over one that has left the phase, in r²SCAN+rVV10.", "No barrier towards the lower film was calculated, so this one may only rest on a shoulder on the way there."]}, "run_times": ["a crystal's r²SCAN+rVV10 relaxation in VASP, with steps from PET-MAD, 5 runs (12 to 24 atoms): 246 to 776 s each on 16 vCPUs (AMD EPYC, Intel Xeon).", "a search of the faces with the learned potential PET-MAD, 6 runs (48 to 60 atoms): 546 to 989 s each on 16 vCPUs (AMD EPYC, Intel Xeon).", "a film's r²SCAN+rVV10 relaxation in VASP, with steps from PET-MAD, 11 runs (48 to 60 atoms): 423 to 2,193 s each on 16 vCPUs (AMD EPYC, Intel Xeon).", "relaxations with the learned potential PET-MAD, 4 runs (48 to 60 atoms): 62 to 93 s each on 8 vCPUs (AMD EPYC, Intel Xeon).", "a film's single points in VASP, in r²SCAN+rVV10, r²SCAN, PBEsol and the LDA, with Bader's charges by critic2, 2 runs (48 to 60 atoms): 595 to 605 s each on 16 vCPUs (Intel Xeon).", "a film's one-shot HSE06 single point in VASP, after one in r²SCAN+rVV10, 2 runs (48 to 60 atoms): 780 to 899 s each on 16 vCPUs (AMD EPYC).", "a crystal's single points in VASP, in r²SCAN+rVV10, r²SCAN, PBEsol and the LDA, with Bader's charges by critic2 (12 atoms): 135 s on 8 vCPUs (AMD EPYC).", "a crystal's one-shot HSE06 single point in VASP, after one in r²SCAN+rVV10, 3 runs (12 atoms): 174 to 210 s each on 8 vCPUs (AMD EPYC).", "a crystal's single points in VASP, in r²SCAN+rVV10, r²SCAN, PBEsol and the LDA, with Bader's charges by critic2, 2 runs (12 atoms): 169 to 322 s each on 16 vCPUs (AMD EPYC).", "a film's HSE06 single point in VASP, after one in r²SCAN+rVV10 (48 atoms): 4,811 s on 32 vCPUs (AMD EPYC).", "a crystal's HSE06 single point in VASP, after one in r²SCAN+rVV10 (12 atoms): 1,441 s on 32 vCPUs (AMD EPYC).", "a molecule's r²SCAN+rVV10 relaxation in VASP, and its single points in the other functionals (3 atoms): 457 s on 16 vCPUs (AMD EPYC)."]}